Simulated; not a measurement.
{"formula": "BaMg4AuZn2", "space_group": "R-3m", "property": "electric field gradients and quadrupole couplings", "method": {"name": "r²SCAN", "program": "dft", "known_error": "These runs use's own PAW data, which differ from the ground state's."}, "notes": ["The gradients are for atoms at rest. Vzz is the tensor's principal value of largest size. A coupling is the size of eQVzz/h, for the isotope's tabulated quadrupole moment Q (Stone, IAEA, INDC(NDS)-0833, 2021). A site's number counts its element's sites in the structure's order.", "Spin–orbit coupling is left out, which can move the gradients at and beside Au. In our tests it moved some heavy elements' by next to nothing, and Bi's in Bi₂Se₃ by over half."], "structure": {"cell": {"a": 4.67, "c": 30.712}, "sites": [["Ba", "3a", 0, 0, 0], ["Mg", "6c", 0, 0, 0.1385], ["Mg", "6c", 0, 0, 0.4146], ["Au", "3b", 0, 0, 0.5], ["Zn", "6c", 0, 0, 0.245]], "relaxed_in": "r²SCAN", "starting_structure": "a calculated one from the Alexandria database"}, "values": {"sites": {"Ba": {"Vzz_1e21_V_per_m2": -4.85, "asymmetry": 0.0, "isotope": "137Ba", "quadrupole_coupling_size_MHz": 27.7, "highest_NQR_line_MHz": 13.8}, "Mg1": {"Vzz_1e21_V_per_m2": 0.92, "asymmetry": 0.0, "isotope": "25Mg", "quadrupole_coupling_size_MHz": 4.41, "highest_NQR_line_MHz": 1.32}, "Mg2": {"Vzz_1e21_V_per_m2": -0.13, "asymmetry": 0.0, "isotope": "25Mg", "quadrupole_coupling_size_MHz": 0.619, "highest_NQR_line_MHz": 0.186}, "Au": {"Vzz_1e21_V_per_m2": 8.68, "asymmetry": 0.0, "Vzz_axis": "along c (towards a neighbouring Mg)", "isotope": "197Au", "quadrupole_coupling_size_MHz": 115, "highest_NQR_line_MHz": 57.4}, "Zn": {"Vzz_1e21_V_per_m2": 1.41, "asymmetry": 0.0, "isotope": "67Zn", "quadrupole_coupling_size_MHz": 4.17, "highest_NQR_line_MHz": 1.25}}}, "ground_state": {"method": "r²SCAN", "program": "dft", "energy_above_hull_meV_per_atom": 107, "magnetic_order": "none"}, "notes_on_the_results": {"notes": ["By Löwdin's projections in the DFT code, Au's d orbitals hold 9.85 electrons, and dxy + dx²−y² − (dxz + dyz)/2 − dz² is −0.01, with z along the axis of Vzz. These counts move charge from anions to cations, so they compare only between sites with like neighbours, and to about 0.03 electron. A positive imbalance makes Vzz more positive, but uneven p orbitals, which aren't counted, often outweigh it.", "The gradient at Au is less sure than the known error says. Those of linear gold(I) were 11 to 38% too small, and those of square-planar gold(III) up to 1.9 mm/s off, most of all where the measured one is near zero.", "At Ba, Mg1, Mg2 and Zn, a coarser mesh of k-points may change the gradient by up to a quarter, or by 0.04 × 10²¹ V/m² where it is small."]}, "run_times": {"this_property": ["r²SCAN single point with electric field gradients (8 atoms, 2,700 k-points): 3.4 min on 4 vCPUs (Intel Xeon).", "r²SCAN single point with electric field gradients on a coarser k-mesh as a check (8 atoms, 1,323 k-points): 45 s on 4 vCPUs (Intel Xeon).", "r²SCAN single point (8 atoms, 578 k-points): 47 s on 4 vCPUs (Intel Xeon).", "Together these used 20 vCPU-minutes."]}}